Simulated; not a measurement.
{"formula": "SrMn2O4", "space_group": "Pmmn", "property": "orbital make-up of the electronic states", "method": {"name": "r²SCAN+U (U = 1.7 eV on Mn), with Löwdin's projections of the states", "program": "our DFT code", "known_error": "In our tests on eleven compounds of Cr to Ni, VASP's U, which acts on other orbitals than our DFT code's, gave the d states 1 to 9 points more of the valence edge, in one made the lowest empty state another band's, and moved the d states' centre up by up to 0.4 eV and the anion's p down by up to 0.6 in the five where those were compared, while another choice of orbitals often changes a share by 10 to 60% of itself."}, "notes": ["Our DFT code projects the states on free atoms' orbitals, made orthogonal by Löwdin's method, and our own script averages over energy, so counts and shares are approximate.", "A shell's centre is the mean energy of the middle 80% of its filled states, over all its element's atoms, and its marks are the means around their 10% and 90% points. Its count includes its share of the bonds, so a formally empty shell has one too.", "What a shell has below the lowest energy that is counted, as in the 2s bands of N, O and F, is left out, so its count can be short.", "Energies are from the valence-band top, and states are counted down to −12 eV. A shell may have gaps between its marks, so its centre is a mean and needn't be a level. Weight in a distant band can pull a mark far out, and the centre too.", "The U lowers the filled states of the shell that it acts on and raises the empty ones, so these figures depend on its size.", "The shares of the highest filled and the lowest empty state are means over any states that are degenerate with them. Those within 0.3 eV can differ, since a flatter band nearby can outweigh that state.", "The rest of the states lies in shells that aren't named, such as most elements' outer s, or in no orbital, as between the atoms. Most metals' empty p shells aren't projected on, so their neighbours' counts and shares take in part of that weight.", "The empty d shell of Sr is projected on for the shares, and not for the counts.", "The d shell of Sr is wide enough to take in part of the neighbours' states, so its weight in the filled states can be too high.", "The remaining notes are on the crystal's structure and ground state.", "In our tests on oxides, the gap in r²SCAN with a U missed measured ones by 0.5 eV on average, and was about as often too wide as too narrow.", "r²SCAN+U can choose the wrong magnetic order, or give one to a crystal that really has none."], "caution": "The crystal's structure or ground state is in some doubt; see the notes after the results.", "structure": {"origin_choice": 2, "cell": {"a": 5.649, "b": 11.562, "c": 5.702}, "sites": [["Sr", "2a", 0.25, 0.25, 0.1733], ["Sr", "2b", 0.25, 0.75, 0.3928], ["Mn", "4c", 0, 0, 0], ["Mn", "4e", 0.25, 0.0099, 0.5227], ["O", "4e", 0.25, 0.0941, 0.8715], ["O", "4e", 0.25, 0.5905, 0.1235], ["O", "8g", 0.0012, 0.5983, 0.6166]], "relaxed_in": "r²SCAN+U (U = 1.7 eV on Mn)", "starting_structure": "a guess, made by putting other elements into another crystal's structure, and relaxing or resizing it with learned potentials"}, "values": {"filled_shells": {"Mn 3d": {"electrons_per_atom": 4.9, "centre_eV": -3.34, "lower_mark_eV": -5.3, "upper_mark_eV": -0.8}, "O 2p": {"electrons_per_atom": 5.1, "centre_eV": -2.96, "lower_mark_eV": -5.0, "upper_mark_eV": -1.0}}, "shares_within_0.3_eV_of_the_valence_band_top_percent": {"O 2p": 54, "Mn 3d": 40, "Sr 4d": 2, "the rest": 4}, "shares_within_0.3_eV_of_the_conduction_band_bottom_percent": {"Mn 3d": 54, "O 2p": 36, "Sr 4d": 3, "the rest": 7}, "shares_of_the_highest_filled_state_percent": {"O 2p": 59, "Mn 3d": 36, "Sr 4d": 2, "the rest": 3}, "shares_of_the_lowest_empty_state_percent": {"Mn 3d": 55, "O 2p": 33, "Sr 4d": 3, "the rest": 9}}, "ground_state": {"method": "r²SCAN+U", "program": "our DFT code", "energy_above_hull_meV_per_atom": 9, "magnetic_order": "antiferromagnetic"}, "notes_on_the_results": {"notes": ["The remaining notes are on the crystal's structure and ground state.", "In its magnetic order, a distortion shifts atoms by up to 0.09 Å, which is averaged out in the structure that is given.", "The electrons with a U may settle in several states, and this is the lowest that a search found in this cell."]}, "run_times": {"this_property": ["Our DFT code, r²SCAN+U single point with density of states, 2 runs (28 atoms, 75 k-points, 500-point k-mesh for the density of states, spin-polarised): 6.0 to 9.9 min each on 16 vCPUs.", "Of these, the runs added for the analysis of the shells (methods run: r²SCAN+U) used 2.6 vCPU-hours.", "Of these, the runs added for the analysis of the band edges (methods run: r²SCAN+U) used 95 vCPU-minutes.", "A calculation may also rest on runs that weren't added for it."]}}